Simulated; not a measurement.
{"formula": "PtIn3", "space_group": "Pnma", "property": "plasma frequency and Fermi velocity", "method": {"name": "r²SCAN", "program": "The DFT code and BoltzTraP2 26.3.1", "known_error": "In our tests on 28 metals, its plasma frequencies missed the measured ones by 13% in the median and were mostly too high, most of all in the magnets Fe and FeSn, at 1.7 and 2.6 times the measured."}, "notes": ["BoltzTraP2 interpolated the bands from 1872 irreducible k-points. The sums over the Fermi surface are at 300 K, without spin–orbit coupling. The plasma frequency is Drude's, unscreened. All electrons are taken to have one mean free path λ, which isn't calculated. Correlations that make electrons heavier are left out."], "structure": {"cell": {"a": 7.387, "b": 8.413, "c": 5.556}, "sites": [["Pt", "4c", 0.121, 0.25, 0.0559], ["In", "4c", 0.4981, 0.25, 0.9183], ["In", "8d", 0.1765, 0.5504, 0.8553]], "relaxed_in": "r²SCAN", "starting_structure": "a calculated one from the Alexandria database"}, "values": {"plasma_frequency_eV": 4.97, "rms_fermi_velocity_1e5_m_per_s": 8.36, "resistivity_times_mean_free_path_1e-16_ohm_m2": 17.7, "lowest_plasma_frequency_eV": 4.42, "highest_plasma_frequency_eV": 5.31, "resistivity_times_mean_free_path_along_best_axis_1e-16_ohm_m2": 15.7, "resistivity_times_mean_free_path_along_worst_axis_1e-16_ohm_m2": 23.4}, "ground_state": {"method": "r²SCAN", "program": "dft", "energy_above_hull_meV_per_atom": 72, "magnetic_order": "none"}, "notes_on_the_results": {"notes": ["The plasma frequency is 5.31 eV along b, 5.14 along c and 4.42 along a, with a root mean square of 4.97. On their own k-mesh, these sums have 0.29 states per eV and atom at the Fermi level.", "The resistivity times λ is 15.7 × 10⁻¹⁶ Ω m² along c, 15.9 along b and 23.4 along a, with a harmonic mean of 17.7.", "The remaining notes are on the crystal's structure and ground state.", "Another structure of this formula, one from Alexandria in space group Cmcm, lies 20 meV per atom below the crystal."]}, "run_times": {"this_property": ["r²SCAN single point with band energies, 10 runs (16 atoms, 144 k-points): from 18 s (bands at 54 k-points) to 2.0 min (bands at 936 k-points) on 16 vCPUs (Intel Xeon), summing to 11 min.", "BoltzTraP2, band interpolation and Boltzmann transport, 5 runs (16 atoms, 8 bands): from 5 s (54 irreducible k-points) to 22 s (1,872 irreducible k-points) on 4 vCPUs (AMD EPYC), summing to 50 s.", "Together these used 3.1 vCPU-hours."]}}